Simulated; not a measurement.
{"formula": "Ca3SnO", "space_group": "Pm-3m", "property": "phonon-limited carrier mobility", "of": {"carriers": "electrons"}, "method": {"name": "An attempt at the Boltzmann equation with all phonons and electron–phonon matrix elements in PBEsol at the structure given", "program": "ABINIT 10.8.3"}, "notes": ["The remaining notes are on the crystal's structure and ground state.", "With spin–orbit coupling a gap in r²SCAN is usually too narrow, so it needn't be nearer the real one than the gap without."], "caution": "Some of these results are doubtful; see the notes after them.", "structure": {"cell": {"a": 4.817}, "sites": [["Ca", "3c", 0, 0.5, 0.5], ["Sn", "1a", 0, 0, 0], ["O", "1b", 0.5, 0.5, 0.5]], "relaxed_in": "r²SCAN", "starting_structure": "a measured one from the Crystallography Open Database"}, "values": {"drift_mobility_300K_cm2_per_V_s": null}, "ground_state": {"method": "r²SCAN", "program": "our DFT code", "energy_above_hull_meV_per_atom": 0, "magnetic_order": "none"}, "notes_on_the_results": {"notes": ["No value is given, since we calculate the scattering in PBEsol, in which this crystal's valence and conduction bands overlap or lie under 0.1 eV apart, or else meet once spin–orbit coupling is added.", "The remaining notes are on the crystal's structure and ground state.", "In r²SCAN, a gap as narrow as this crystal's is often half the real one, or less."], "on_the_method": {"known_error": "It leaves out defects, dopants, polarons and two-phonon scattering, and our tests, in which ten mobilities came out 0.7 to 3.2 times those measured, had no run that failed a check, as this one did."}}, "run_times": {"this_property": ["ABINIT, PBEsol search for band valleys with its ground state (5 atoms): 1.9 min on 32 vCPUs (AMD EPYC)."]}}